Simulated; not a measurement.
{"step": "Si–Si + H₂O → Si–OH + H–Si", "site": "one of the stack's own Si–Si bonds", "place": "0.2 Å into the amorphous SiO₂ from interface 2, Si(001) under SiO₂", "stack": "SiO₂ on Si(001)", "series": ["the reactions of one bond (at Si6–Si144, one of the stack's own Si–Si bonds) in a stack of SiO₂ on Si(001), by the reagent"], "model": "The clean cell has 258 atoms and is 12.2 × 12.2 Å in the plane. It repeats 18 Å of Si and 12 Å of amorphous SiO₂, with no vacuum. In the plane the Si has r²SCAN's lattice constant (a = 5.444 Å). The film is one small, fully bonded network of about 2.3 g/cm³, which stands in for the glass. The channel's atoms with one, two and three bonds to O number 2, 6 and 2 at interface 1, and 4, 5 and 2 at interface 2. The cell is one of 48 networks that were annealed by switching bonds under a model of springs, with six H atoms on chosen sorts of site. The learned potential PET-MAD relaxed the lowest, and r²SCAN chose among eight for a low energy, a clean gap, a small field in the channel and a usual density. The cell was aged until 47 anneals and pushes with PET-MAD proposed nothing that r²SCAN put 0.01 eV lower. r²SCAN then relaxed its atoms and its period. A real interface has many local structures, and this is only one.", "method": "Plane-wave PAW DFT in our DFT code, with waves that fade out about a cutoff of 510 eV and end at 561, the one k-point (¼, ¼, ¼) and 0.01 eV of Gaussian smearing. A model of springs sketched routes for this step, with its possible partners and the sides from which they meet. PET-MAD and another learned potential followed those, and proposed 6 routes. The meta-GGA r²SCAN took a single point at each one's top, and relaxed the ends of each, with all atoms free in a fixed lattice. It ran a climbing-image nudged elastic band of five inner images on 3 of them, and the one with about the lowest top is given, with a preference for the named bonds and for low ends. The screened hybrid HSE06 then relaxed that route's ends and band again. The values in the double range-separated hybrid HISS are single points on HSE06's structures. The values in r²SCAN+rVV10 and the GGA RPBE are single points on r²SCAN's structures. The periodic images of each stage's fitted dipole are removed by this study's own model of layered dielectrics. Every functional's start, top and end were solved with a search for lower electronic states. This is one step at one site of one model, and another mechanism can be lower. The energies have no vibrations, tunnelling or temperature.", "known_errors": "Against 10 measured activation energies of H₂'s reaction with dangling bonds and of the H's loss, with zero-point terms, HSE06 was 0.35 eV off on average (16% of their size). That missed our marks, but beat predicting no change between like cases. The others' mean misses were: HISS 0.36 eV (17%), r²SCAN 0.39 eV (18%). At the Si and Ge of a channel, its barriers counted from H₂ in the gas were on average 0.33 eV too low (21%), and its energies to free an H atom 0.48 eV too high (18%). Some of the measured barriers count from H₂ dissolved in the oxide, which could move that first error by 0.1 eV (6%) either way. Those are all in Si, SiGe, SiC or SiO₂, and no other material's, passivant's or step's energy was checked. In 162 cases drawn at random, a wider search from another seed found a top over 0.1 eV lower in r²SCAN for 11, by up to 1.05 eV (65% of its barrier). In 124 cases, VASP's r²SCAN barrier on the same structures differed by 0.01 eV on average (0.9%).", "notes": ["In HSE06 and r²SCAN the step between the relaxed ends differs from its name, as Si6–O259 also forms.", "In HSE06 and r²SCAN the program warned that an end may lie above its minimum, which would make the barrier from it too low."], "conventions": "The reaction energy is the end's less the start's. Each is this route's own local minimum, with the reactants or the products side by side, and their lowest form can lie well under it. Atoms keep their numbers in the clean stack, but for added ones and the site's own H, which follow those, and z runs across the layers. Each near atom is given in one periodic image, so a bond may cross the cell's edge. An IAO charge is an atom's charge in our DFT code's intrinsic atomic orbitals.", "bonds_in_HSE06": {"broken": ["Si6–Si144", "O259–H261"], "formed": ["Si6–O259", "Si6–H261", "Si144–O259"]}, "barrier_eV": {"HSE06": 2.37, "HISS": 2.55, "r²SCAN": 2.25, "r²SCAN+rVV10": 2.24, "RPBE": 2.36}, "reverse_barrier_eV": {"HSE06": 1.94, "HISS": 2.13, "r²SCAN": 1.89, "r²SCAN+rVV10": 1.89, "RPBE": 1.68}, "reaction_energy_eV": {"HSE06": 0.44, "HISS": 0.42, "r²SCAN": 0.37, "r²SCAN+rVV10": 0.35, "RPBE": 0.68}, "eV over the neutral site alone and H₂O in the gas": {"start": {"HSE06": 0.04, "HISS": -0.01, "r²SCAN": -0.18, "r²SCAN+rVV10": -0.38, "RPBE": 0.4}, "top": {"HSE06": 2.42, "HISS": 2.54, "r²SCAN": 2.07, "r²SCAN+rVV10": 1.86, "RPBE": 2.76}, "end": {"HSE06": 0.48, "HISS": 0.41, "r²SCAN": 0.19, "r²SCAN+rVV10": -0.03, "RPBE": 1.08}}, "agreement_of_the_functionals": {"spread_of_the_barrier": "0.31 eV, or 13% of HSE06's barrier", "all_give_the_reaction_energy_one_sign": true}, "paths": {"HSE06": {"distance_along_it_angstrom": [0.0, 2.51, 4.42, 7.41, 10.73, 13.01, 16.56], "uncorrected_energy_eV": [0.0, 0.01, -0.01, 0.75, 2.38, 1.25, 0.44], "lengths_angstrom": {"Si6–Si144": [2.35, 2.35, 2.34, 2.36, 2.66, 3.18, 3.14], "Si6–O259": [5.91, 5.85, 5.5, 4.04, 3.1, 2.92, 2.14], "Si6–H261": [6.69, 4.94, 4.86, 4.37, 1.8, 1.48, 1.47], "Si144–O259": [4.92, 4.55, 4.02, 3.03, 2.6, 1.69, 1.65], "O259–H261": [0.96, 0.96, 0.96, 0.96, 1.41, 2.17, 2.23]}}, "r²SCAN": {"distance_along_it_angstrom": [0.0, 2.66, 4.19, 7.04, 9.8, 12.23, 15.65], "uncorrected_energy_eV": [0.0, 0.02, -0.01, 0.84, 2.26, 1.19, 0.36], "lengths_angstrom": {"Si6–Si144": [2.35, 2.35, 2.35, 2.34, 2.65, 3.18, 3.16], "Si6–O259": [5.95, 5.86, 5.45, 4.09, 3.11, 2.88, 2.15], "Si6–H261": [6.72, 4.98, 5.0, 3.76, 1.81, 1.48, 1.47], "Si144–O259": [5.03, 4.59, 4.06, 3.16, 2.61, 1.69, 1.66], "O259–H261": [0.96, 0.96, 0.96, 0.97, 1.41, 2.16, 2.24]}}}, "hydrogen's_vibrations_in_r²SCAN": {"moving_atoms_with_all_others_held": ["H261"], "harmonic_modes_per_cm": {"start": [387, 1115, 3709], "top": ["1004i", 952, 1369], "end": [585, 1202, 2280]}, "zero_point_energy_to_add_eV": {"barrier": {"H": -0.179, "D": -0.127}, "reverse_barrier": {"H": -0.108, "D": -0.077}, "reaction_energy": {"H": -0.071, "D": -0.05}}}, "rates": {"about": "Estimates as (kT/h) exp(−barrier/kT), with any zero-point term above, and with no entropy or tunnelling. They are for atoms that already lie as at that end, so the supply of a reactant isn't in them. A barrier under 0.15 eV has none, nor has a path with no top between its ends, or an end that is held or that lies over a dip. The isotope ratio is from the harmonic partition functions of the modes above. An error of 0.1 eV is a factor of 18 at 125 °C, and of 6 at 400 °C.", "forward at 125 °C": {"log10_per_second": {"HSE06": -14.8, "HISS": -17.1, "r²SCAN": -13.3, "r²SCAN+rVV10": -13.2, "RPBE": -14.7}, "spread_in_decades": 3.9, "rate_over_that_with_D_for_every_moving_H": 5.3}, "forward at 400 °C": {"log10_per_second": {"HSE06": -3.3, "HISS": -4.6, "r²SCAN": -2.4, "r²SCAN+rVV10": -2.3, "RPBE": -3.2}, "spread_in_decades": 2.3, "rate_over_that_with_D_for_every_moving_H": 2.8}, "reverse at 125 °C": {"log10_per_second": {"HSE06": -10.3, "HISS": -12.7, "r²SCAN": -9.6, "r²SCAN+rVV10": -9.6, "RPBE": -7.0}, "spread_in_decades": 5.7, "rate_over_that_with_D_for_every_moving_H": 2.7}, "reverse at 400 °C": {"log10_per_second": {"HSE06": -0.6, "HISS": -2.0, "r²SCAN": -0.2, "r²SCAN+rVV10": -0.2, "RPBE": 1.4}, "spread_in_decades": 3.4, "rate_over_that_with_D_for_every_moving_H": 1.9}}, "electrons_in_HSE06": {"gap of Si, eV": 1.13, "start": {"iao_charges": {"O259": -0.79, "H260": 0.39, "H261": 0.39, "Si6": 0.47, "Si144": 1.45}}, "top": {"iao_charges": {"O259": -0.78, "H260": 0.4, "H261": 0.13, "Si6": 0.58, "Si144": 1.55}}, "end": {"iao_charges": {"O259": -0.78, "H260": 0.37, "H261": -0.14, "Si6": 0.75, "Si144": 1.82}}}, "ends_in_HSE06": {"start": [{"atom": "O259", "bonds_angstrom": {"H261": 0.959, "H260": 0.961}, "bond_angles_degrees": [103.5]}, {"atom": "H260", "bonds_angstrom": {"O259": 0.961}}, {"atom": "H261", "bonds_angstrom": {"O259": 0.959}}, {"atom": "Si6", "bonds_angstrom": {"O185": 1.681, "Si18": 2.342, "Si144": 2.348, "Si16": 2.35}, "bond_angles_degrees": [106.1, 108.0, 108.4, 109.4, 111.0, 113.6]}, {"atom": "Si144", "bonds_angstrom": {"O209": 1.628, "O206": 1.639, "O184": 1.639, "Si6": 2.348}, "bond_angles_degrees": [104.1, 108.9, 109.1, 110.0, 110.1, 114.5]}], "end": [{"atom": "O259", "bonds_angstrom": {"H260": 0.969, "Si144": 1.655, "Si6": 2.137}, "bond_angles_degrees": [111.3, 117.4, 117.5]}, {"atom": "H260", "bonds_angstrom": {"O259": 0.969}}, {"atom": "H261", "bonds_angstrom": {"Si6": 1.467}}, {"atom": "Si6", "bonds_angstrom": {"H261": 1.467, "O185": 1.668, "O259": 2.137, "Si16": 2.371, "Si18": 2.403}}, {"atom": "Si144", "bonds_angstrom": {"O209": 1.609, "O184": 1.617, "O206": 1.626, "O259": 1.655}, "bond_angles_degrees": [96.9, 105.8, 108.8, 113.0, 115.4, 116.1]}]}, "near_atoms_in_HSE06_angstrom": {"start": {"H261": [2.37, -4.08, -1.72], "O259": [1.93, -3.24, -1.88], "Si144": [0.27, 1.27, -0.83], "Si6": [-1.3, 0.88, 0.87], "H260": [2.08, -3.09, -2.82], "O206": [0.27, 0.01, -1.87], "Si18": [-0.35, -0.74, 2.27], "O184": [1.8, 1.55, -0.29], "Si9": [0.75, -2.43, 1.12], "O185": [-2.78, 0.33, 0.3], "O209": [-0.29, 2.59, -1.6], "Si161": [-0.7, -0.82, -2.88], "O187": [-1.01, -2.32, -2.41], "O188": [-0.15, -3.05, -0.09], "Si10": [2.96, 1.93, 0.83], "O250": [-2.16, -0.14, -2.92], "Si16": [-1.56, 2.85, 2.12], "Si29": [1.49, -0.17, 3.6], "Si1": [3.11, -1.82, 0.91], "Si11": [3.33, 0.12, 2.18], "H137": [3.57, -1.54, -0.46], "Si5": [-4.27, -0.2, 0.81], "Si170": [-0.38, 3.38, -3.0], "O135": [1.68, 4.39, 0.69], "Si20": [2.15, 3.69, 2.11], "Si27": [0.28, 3.35, 3.52], "O179": [1.14, 3.51, -3.52], "O218": [3.42, 2.21, -3.03], "O235": [0.89, 5.87, -1.27], "O244": [1.72, -3.4, -4.87], "O214": [3.65, -1.57, -4.95], "O228": [0.63, -5.47, -3.77], "Si146": [2.57, -2.4, -5.82], "O233": [4.08, -4.63, -3.09], "O234": [4.97, -4.69, -0.76], "Si171": [5.3, -3.99, -2.18], "Si175": [1.43, -4.98, -5.06]}, "top, those over 0.1 Å from the start": {"H261": [0.0, 0.0, 0.0], "O259": [0.93, -1.04, -0.18], "Si144": [0.39, 1.37, -0.99], "Si6": [-1.31, 0.77, 0.98], "H260": [1.19, -1.23, -1.09], "O206": [0.29, 0.33, -2.25], "Si18": [-0.33, -0.88, 2.34], "O184": [1.87, 1.66, -0.42], "Si9": [0.83, -2.41, 0.98], "O209": [-0.41, 2.7, -1.46], "Si161": [-0.71, -0.73, -2.98], "O187": [-0.78, -2.16, -2.25], "O188": [0.0, -3.39, -0.13], "Si1": [3.25, -1.93, 1.02], "H137": [3.69, -1.69, -0.38], "O135": [1.64, 4.33, 0.6], "O179": [1.11, 3.48, -3.38], "O235": [0.8, 5.98, -1.24], "O244": [1.64, -3.38, -4.93]}, "end, those over 0.1 Å from the start": {"H261": [-1.4, 1.06, -0.68], "O259": [0.43, 1.34, 0.54], "Si144": [0.89, 1.38, -1.05], "Si6": [-1.62, 0.8, 0.74], "H260": [1.06, 0.96, 1.18], "O206": [0.49, 0.04, -1.86], "Si18": [-0.54, -0.85, 2.11], "O184": [2.47, 1.6, -0.79], "Si9": [0.75, -2.54, 1.1], "O185": [-3.15, 0.21, 0.42], "O209": [0.1, 2.63, -1.69], "Si161": [-0.57, -0.75, -2.83], "O187": [-0.87, -2.25, -2.34], "O188": [0.1, -3.26, -0.24], "Si10": [3.24, 1.96, 0.64], "O250": [-2.05, -0.1, -2.83], "Si16": [-1.67, 2.77, 2.07], "Si29": [1.36, -0.21, 3.46], "Si11": [3.29, 0.13, 2.09], "H137": [3.48, -1.69, -0.5], "Si5": [-4.59, -0.3, 0.94], "Si170": [-0.21, 3.41, -3.07], "O135": [1.63, 4.29, 0.56], "Si20": [2.17, 3.62, 1.97], "Si27": [0.25, 3.27, 3.4], "O179": [1.23, 3.61, -3.74], "O218": [3.51, 2.28, -3.2], "O235": [0.84, 5.98, -1.22], "O214": [3.71, -1.46, -4.96], "O228": [0.72, -5.4, -3.73]}}, "other_routes_in_r²SCAN": ["Its top lies 0.28 eV over the given one's, and in it Si144–O259 also forms.", "Its top lies 0.00 eV over the given one's, and in it Si9–O259 also forms, Si144–H261 also forms and Si144–O259 doesn't change as named."], "run_times": ["r²SCAN relaxation in our DFT code (258 atoms): 66 s on 16 vCPUs (AMD EPYC).", "r²SCAN single point with a search for lower states in our DFT code, 4 runs (258 to 261 atoms): 102 to 137 s each on 16 vCPUs (AMD EPYC).", "sketches of the reaction's routes from a model of springs: 3 s on 2 vCPUs (AMD EPYC).", "searches for saddles and their ends with a learned potential, and not DFT (261 atoms): 43 s on one shared H100.", "r²SCAN single point in our DFT code, 6 runs (261 atoms): 32 to 36 s each on 16 vCPUs (AMD EPYC).", "r²SCAN relaxation of a reaction's end in our DFT code, 12 runs (261 atoms): 73 to 175 s each on 16 vCPUs (AMD EPYC).", "search of the reaction's routes with the learned potential PET-MAD (261 atoms): 846 s on 16 vCPUs (AMD EPYC).", "r²SCAN elastic band in our DFT code, 3 runs (261 atoms): 922 to 1,290 s each on 16 vCPUs (AMD EPYC).", "HSE06 relaxation in our DFT code (258 atoms): 20 s on one H100.", "HSE06 single point with a search for lower states in our DFT code, 4 runs (258 to 261 atoms): 34 to 39 s each on one H200.", "HSE06 relaxation of a reaction's end in our DFT code, 2 runs (261 atoms): 174 to 464 s each on 16 vCPUs (AMD EPYC).", "HSE06 elastic band in our DFT code (261 atoms): 2,806 s on 32 vCPUs (AMD EPYC).", "HISS single point with a search for lower states in our DFT code, 4 runs (258 to 261 atoms): 48 to 60 s each on one H200.", "RPBE single point with a search for lower states in our DFT code, 4 runs (258 to 261 atoms): 65 to 72 s each on 16 vCPUs (AMD EPYC).", "r²SCAN+rVV10 single point with a search for lower states in our DFT code, 4 runs (258 to 261 atoms): 95 to 126 s each on 16 vCPUs (AMD EPYC).", "r²SCAN displacements of hydrogen in our DFT code, 3 runs (261 atoms): 133 to 174 s each on 16 vCPUs (AMD EPYC)."]}